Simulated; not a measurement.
{"formula": "LaCrO3", "space_group": "R-3c", "property": "electronic permittivity and Born charges", "method": {"name": "HSE06 perturbation theory, with the ions held, on the structure from r²SCAN+U (U = 1 eV on Cr), in its magnetic order", "program": "dft", "known_error": "In our tests of HSE06 on 15 magnetic insulators, beside four in which it gave no value or didn't finish, the electronic permittivity was typically 6% from the measured one, and no crystal's mean error was much over 10%, except in two compounds of Eu, whose values were 20 and 51% too high."}, "notes": ["The indices and the reflectance, at normal incidence, hold well below the gap and above the vibrations, and the polarisability is by Clausius and Mossotti's relation. A single permittivity is a mean over directions, and the single index and the reflectance follow from the mean electronic permittivity. The principal indices are listed lowest first, and the birefringence is their spread.", "Tensors have x along a and y in the plane of a and b, and a Born tensor is that of the atom at its site's listed position, with a row for each direction of the field.", "The structure's stability wasn't tested in HSE06.", "The remaining notes are on the crystal's structure and ground state.", "In our tests on oxides, the gap in r²SCAN with a U missed measured ones by 0.5 eV on average, and was about as often too wide as too narrow.", "r²SCAN+U can choose the wrong magnetic order, or give one to a crystal that really has none."], "structure": {"cell": {"a": 5.534, "c": 13.298}, "sites": [["La", "6a", 0, 0, 0.25], ["Cr", "6b", 0, 0, 0], ["O", "18e", 0.438, 0, 0.25]], "relaxed_in": "r²SCAN+U (U = 1 eV on Cr)", "starting_structure": "a calculated one from the Materials Project"}, "values": {"electronic_permittivity": 4.95, "refractive_index": 2.23, "principal_refractive_indices": [2.196, 2.239, 2.239], "birefringence": 0.043, "reflectance_below_the_gap": 0.144, "electronic_polarisability_Å3_per_formula_unit": 7.98, "electronic_permittivity_tensor": [[5.01, 0, 0], [0, 5.01, 0], [0, 0, 4.82]], "born_charges_e": [{"site": "La", "mean": 4.29, "tensor": [[4.43, 0, 0], [0, 4.43, 0], [0, 0, 4.03]]}, {"site": "Cr", "mean": 3.47, "tensor": [[3.54, -0.03, 0], [0.03, 3.54, 0], [0, 0, 3.31]]}, {"site": "O", "mean": -2.59, "tensor": [[-2.32, 0, 0], [0, -3.0, -0.65], [0, -0.66, -2.45]]}]}, "ground_state": {"method": "r²SCAN+U", "program": "dft", "energy_above_hull_meV_per_atom": 0, "magnetic_order": "antiferromagnetic"}, "run_times": {"this_property": ["HSE06 single point (10 atoms, 50 k-points, spin-polarised): 21 s on 16 vCPUs (AMD EPYC).", "HSE06 DFPT permittivity and Born charges with their ground state (10 atoms, 50 k-points, spin-polarised): 6.7 min on 16 vCPUs (AMD EPYC).", "Together these used 1.9 vCPU-hours."]}}